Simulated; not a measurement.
{"formula": "GaSnSe2", "space_group": "I4/mcm", "property": "electric field gradients and quadrupole couplings", "method": {"name": "r²SCAN+rVV10", "program": "dft", "known_error": "In our tests on 74 crystals, 83 quadrupole couplings of various elements lay typically 10% from the measured ones, and within 25% four times in five, though small ones can be far off."}, "notes": ["The gradients are for atoms at rest. Vzz is the tensor's principal value of largest size. A coupling is the size of eQVzz/h, for the isotope's tabulated quadrupole moment Q (Stone, IAEA, INDC(NDS)-0833, 2021).", "Spin–orbit coupling is left out, which can move the gradients at and beside Sn. In our tests it moved some heavy elements' by next to nothing, and Bi's in Bi₂Se₃ by over half."], "caution": "Some of these results are doubtful; see the notes after them.", "values": {"sites": {"Ga": {"Vzz_1e21_V_per_m2": -1.58, "asymmetry": 0.0, "Vzz_axis": "along c", "isotope": "69Ga", "quadrupole_coupling_size_MHz": 6.52, "highest_NQR_line_MHz": 3.26}, "Sn": {"Vzz_1e21_V_per_m2": -33.9, "asymmetry": 0.0}, "Se": {"Vzz_1e21_V_per_m2": -9.26, "asymmetry": 0.59}}}, "structure": {"cell": {"a": 8.082, "c": 6.386}, "sites": [["Ga", "4b", 0, 0.5, 0.25], ["Sn", "4c", 0, 0, 0], ["Se", "8h", 0.162, 0.662, 0]], "relaxed_in": "r²SCAN+rVV10", "starting_structure": "a calculated one from the Alexandria database"}, "ground_state": {"method": "r²SCAN+rVV10", "program": "dft", "energy_above_hull_meV_per_atom": 91, "magnetic_order": "none"}, "notes_on_the_results": {"notes": ["By Löwdin's projections, Ga's p orbital along the axis of Vzz holds 0.55 electrons, and the two across it 0.57 each on average. These counts move charge from anions to cations, so they compare only between sites with like neighbours, and to about 0.03 electron. In our tests an imbalance of under 0.2 electron followed the gradient poorly.", "At Sn and Se, a coarser mesh of k-points may change the gradient by up to a quarter, or by 0.04 × 10²¹ V/m² where it is small."]}, "run_times": {"this_property": ["r²SCAN+rVV10 single point with electric field gradients, 2 runs (8 atoms): 9 s (10×10×10 k-mesh) and 14 s (13×13×13 k-mesh) on 16 vCPUs (AMD EPYC).", "r²SCAN+rVV10 single point (8 atoms, 8×8×8 k-mesh): 19 s on 4 vCPUs (AMD EPYC).", "Together these used 7.4 vCPU-minutes."]}}